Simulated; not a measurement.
{"material": "amorphous SiO₂/largely crystalline HfO₂ with an oxide layer of 50% Al and 50% Eu", "family": "dipole layers between amorphous silica and largely crystalline hafnia", "design": {"dopant": "Eu", "codopant": "Al", "share": 50}, "added_cations_1e14_per_cm2": {"Al": 3.63, "Eu": 3.63}, "method": "Learned potentials made this structure. NEP89 quenched the two films, and PET-MAD relaxed them, and then, with every mass set to 25 u, melted the middle of the stack at 5000 K, held it at 3200 K for 4.5 ps, cooled it to 1400 K in 9 ps and then to 100 K, and relaxed it. r²SCAN in VASP at 420 eV (PAW, Γ point, dipole correction) then relaxed it for up to 12 steps, towards 0.12 eV/Å. Atoms tagged 0 stayed where the potentials put them, and those tagged 2 moved as one body. A threshold shift is the vacuum step of a blank, which is the same stack with a layer of HfO₂, less this stack's. The learned potential is poor for open 4f shells, so it melted Y in place of Eu, and only the DFT relaxation tells the two apart. There Eu is trivalent, with its 4f electrons held in the core, so their levels are left out of the gap. Our DFT code has no PAW file of Eu, Gd or Yb with 4f in the core, so VASP calculated these cells. The undoped ones are our DFT code's.", "check_against_measurements": "This method missed its check: for six elements, differences between mean shifts were 0.32 V off, where 0.25 was allowed and predicting no change gives 0.44. That supports a large change's direction, and not its size. The other quantities are unchecked. Measured with Al alone, in other stacks: +40 mV for each 10¹⁴/cm² (Suarez-Segovia et al., IEEE Electron Device Letters), and +0.12 V for 0.56 nm of its oxide (Zheng et al., IEEE Transactions on Electron Devices, 2022). No measured shift was compared for Eu.", "limits": "There is no silicon channel, gate metal or fixed charge, and the layer was put at the interface by hand. The potentials have no explicit long-range electrostatics. PET-MAD's energies favour large dipoles more than r²SCAN's do, so it probably exaggerates differences between layers. The slab's free faces can set its gap. The melt's height is fixed by an assumed volume for each oxide, which the added thickness mostly repeats.", "note": "This is one small glass. Its step scatters from glass to glass by 0.6 to 1.2 V, depending on the layer, so only the mean of many is a prediction. A state's shares are of its weight inside VASP's PAW spheres, and another division would give other shares.", "zero_of_the_shifts": "The blank only adds HfO₂ to HfO₂, which should shift nothing, yet its vacuum step lies 0.26 ± 0.05 V from that of the stack with no layer, for an unknown cause. So the zero of these shifts is unsure by about that much, and those from the blank were mostly more negative than the measured ones. This layer's mean shift is negative from the blank and positive from the stack with no layer, so the calculation doesn't show which way it moves a threshold.", "threshold_shift_of_all_cells_V": {"mean": -0.202, "standard_error": 0.072, "cells": 128, "mean_from_the_stack_with_no_layer": 0.062}, "r2SCAN": {"vacuum_step_hafnia_less_silica_eV": -1.164, "slab_gap_eV": 4.016, "highest_filled_state_shares": {"O": 0.85, "Si": 0.0, "Hf": 0.01, "Al": 0.01, "Eu": 0.14}, "lowest_empty_state_shares": {"O": 0.15, "Si": 0.0, "Hf": 0.81, "Al": 0.0, "Eu": 0.04}, "threshold_shift_V": -0.665, "largest_force_left_eV_per_angstrom": 0.183, "dopants": {"Al": {"effective_coordination_number": 4.19, "oxygen_bond_angstrom": 1.778, "share_of_its_oxygens_on_Si": 0.47, "share_of_its_oxygens_on_Hf": 0.47}, "Eu": {"effective_coordination_number": 4.66, "oxygen_bond_angstrom": 2.294, "share_of_its_oxygens_on_Si": 0.58, "share_of_its_oxygens_on_Hf": 0.53}}, "Si_O_Si_bridges": 40, "oxygens_on_one_Si": 16, "O_O_bonds": 0}, "structure_from_the_learned_potentials": {"cell_angstrom": [10.5, 10.5, 29.0], "elements": "O O Si O O Si O O O O Si Si O Si O O Si Si Si O Si O O O Si Si O O O O Si Si O O O O Si O O O O O Si O Si Si O Si O O O O Si O O O O O O O O Si O Si Si Si O O Si O O O O O Hf O O O O O O Hf Hf Hf Hf O Hf Hf O O O O O O O Hf O Hf O O O O O O Hf O Hf Hf O O Hf O Hf O O O O O Hf Hf Hf O O Hf O O O Hf O O O Hf Hf O O Hf O O O O Hf Hf O O Al Eu O Eu O Al O O Eu O O O O O O Al O Al O Eu", "tags": "10011100110111100111001010010100011010000001010000110001011001111111010121122121211112211111222221211221122211222122111111112222111221221211222211111111111111111111", "positions_angstrom": [[10.245, 2.11, 11.488], [4.109, 6.675, 7.528], [1.584, 4.051, 8.051], [10.138, 9.581, 16.102], [6.428, 5.443, 11.609], [9.776, 6.159, 14.184], [2.352, 7.379, 5.774], [8.678, 5.124, 7.668], [3.35, 1.391, 10.651], [8.742, 3.474, 9.744], [1.629, 8.667, 6.495], [7.476, 4.976, 12.778], [6.663, 9.944, 12.455], [1.902, 8.788, 9.663], [1.267, 9.783, 13.378], [1.655, 8.47, 8.121], [7.398, 9.168, 8.584], [7.462, 10.133, 13.876], [6.94, 0.106, 10.994], [4.982, 1.947, 12.818], [3.836, 0.393, 6.353], [2.869, 3.189, 7.583], [9.022, 10.22, 13.597], [0.127, 3.354, 7.887], [2.34, 5.814, 10.6], [7.943, 5.652, 6.304], [7.91, 9.407, 5.484], [0.947, 9.873, 10.312], [6.96, 10.434, 7.664], [1.81, 7.317, 10.308], [5.672, 6.67, 7.947], [6.789, 10.482, 6.043], [5.194, 10.15, 5.803], [3.436, 9.378, 9.845], [4.363, 0.381, 14.902], [5.534, 3.272, 6.709], [1.298, 2.835, 15.932], [0.074, 8.82, 6.007], [6.182, 8.06, 8.643], [6.534, 6.389, 6.616], [7.602, 4.289, 5.432], [2.514, 9.981, 6.101], [3.943, 3.288, 6.353], [5.588, 0.337, 10.132], [9.007, 8.393, 6.21], [5.295, 1.549, 14.386], [3.984, 0.674, 7.958], [2.973, 6.073, 6.522], [8.116, 2.613, 7.334], [3.692, 1.853, 5.599], [0.411, 5.047, 14.134], [1.837, 4.588, 9.619], [9.042, 3.619, 8.182], [3.614, 4.779, 5.699], [7.008, 1.477, 5.398], [3.981, 5.946, 10.583], [8.846, 6.849, 5.657], [1.846, 5.682, 12.114], [8.334, 3.698, 12.306], [8.65, 8.45, 7.808], [5.913, 5.393, 8.916], [4.094, 0.32, 9.561], [7.683, 1.505, 11.126], [8.809, 2.667, 11.157], [3.997, 2.576, 11.68], [5.34, 5.082, 10.443], [1.836, 1.35, 15.706], [4.881, 3.53, 10.702], [7.038, 2.917, 6.168], [7.81, 9.59, 10.072], [1.665, 5.462, 7.273], [5.226, 2.858, 15.368], [0.428, 5.971, 23.595], [8.912, 5.936, 15.651], [2.584, 4.132, 19.288], [8.068, 7.712, 21.586], [5.348, 0.717, 21.781], [1.394, 5.738, 19.406], [8.113, 2.46, 23.541], [9.143, 9.402, 19.824], [0.423, 2.471, 23.6], [5.041, 9.542, 18.361], [2.304, 7.623, 19.457], [7.394, 7.368, 16.122], [5.089, 6.124, 18.233], [0.421, 9.474, 23.602], [6.82, 4.212, 23.168], [7.783, 7.764, 19.503], [6.605, 9.442, 19.761], [2.369, 3.737, 15.085], [6.699, 2.486, 19.982], [2.68, 3.129, 12.438], [8.068, 4.209, 21.583], [8.113, 9.457, 23.547], [5.348, 4.217, 21.778], [1.57, 7.722, 23.172], [0.098, 0.719, 21.784], [2.43, 0.649, 19.444], [2.818, 7.728, 21.586], [6.028, 0.861, 18.145], [2.683, 8.836, 15.523], [8.068, 0.708, 21.588], [5.348, 7.72, 21.78], [0.914, 0.7, 18.071], [10.292, 2.348, 18.308], [0.096, 7.721, 21.786], [4.232, 2.467, 22.067], [6.819, 7.712, 23.171], [1.4, 2.506, 19.739], [3.419, 5.752, 14.172], [1.568, 0.722, 23.176], [8.118, 5.956, 23.541], [9.484, 2.466, 22.07], [8.944, 4.058, 17.871], [5.672, 2.465, 23.595], [2.864, 9.473, 23.546], [3.462, 0.15, 17.659], [3.721, 4.773, 17.461], [7.745, 4.225, 19.517], [10.346, 9.488, 18.01], [4.358, 4.656, 15.522], [9.184, 2.522, 19.977], [6.319, 7.953, 17.771], [7.682, 0.693, 19.538], [2.819, 4.22, 21.582], [2.869, 5.972, 23.536], [2.866, 2.475, 23.544], [9.486, 5.966, 22.069], [8.881, 0.85, 17.976], [0.943, 7.762, 17.927], [3.929, 5.782, 19.908], [9.482, 9.468, 22.073], [6.817, 0.712, 23.173], [3.962, 9.659, 19.993], [5.675, 5.965, 23.592], [4.236, 5.968, 22.064], [9.136, 5.995, 19.856], [0.098, 4.216, 21.784], [1.406, 9.426, 19.731], [8.766, 7.671, 17.691], [1.573, 4.219, 23.17], [4.231, 9.469, 22.071], [5.67, 9.465, 23.599], [2.819, 0.726, 21.589], [10.357, 9.452, 14.399], [7.977, 3.557, 15.841], [6.265, 3.893, 17.92], [2.261, 7.779, 13.848], [6.844, 4.575, 14.212], [5.512, 2.464, 18.678], [10.136, 2.793, 15.912], [3.976, 2.49, 19.553], [1.29, 0.794, 11.82], [7.158, 8.856, 14.894], [8.577, 6.17, 13.075], [1.347, 3.59, 17.475], [3.856, 7.75, 18.185], [6.638, 6.009, 19.525], [5.788, 6.055, 16.201], [2.061, 4.579, 13.468], [6.887, 1.066, 14.504], [2.959, 0.018, 15.896], [10.496, 7.62, 14.213], [10.282, 5.946, 17.896]]}, "structure_after_r2SCAN": {"cell_angstrom": [10.5, 10.5, 29.0], "elements": "O O Si O O Si O O O O Si Si O Si O O Si Si Si O Si O O O Si Si O O O O Si Si O O O O Si O O O O O Si O Si Si O Si O O O O Si O O O O O O O O Si O Si Si Si O O Si O O O O O Hf O O O O O O Hf Hf Hf Hf O Hf Hf O O O O O O O Hf O Hf O O O O O O Hf O Hf Hf O O Hf O Hf O O O O O Hf Hf Hf O O Hf O O O Hf O O O Hf Hf O O Hf O O O O Hf Hf O O Al Eu O Eu O Al O O Eu O O O O O O Al O Al O Eu", "tags": "10011100110111100111001010010100011010000001010000110001011001111111010121122121211112211111222221211221122211222122111111112222111221221211222211111111111111111111", "positions_angstrom": [[10.2, 2.14, 11.563], [4.109, 6.675, 7.528], [1.584, 4.051, 8.051], [9.997, 9.281, 15.867], [6.328, 5.429, 11.553], [9.709, 5.995, 13.995], [2.352, 7.379, 5.774], [8.678, 5.124, 7.668], [3.357, 1.336, 10.558], [8.738, 3.449, 9.749], [1.629, 8.667, 6.495], [7.346, 4.911, 12.699], [6.529, 9.833, 12.36], [1.906, 8.8, 9.656], [1.203, 9.643, 13.263], [1.655, 8.47, 8.121], [7.398, 9.168, 8.584], [7.364, 9.917, 13.764], [6.926, 0.04, 10.953], [4.995, 1.88, 12.658], [3.836, 0.393, 6.353], [2.869, 3.189, 7.583], [8.914, 9.986, 13.443], [0.127, 3.354, 7.887], [2.275, 5.804, 10.56], [7.943, 5.652, 6.304], [7.91, 9.407, 5.484], [0.996, 9.929, 10.281], [6.96, 10.434, 7.664], [1.799, 7.35, 10.367], [5.672, 6.67, 7.947], [6.789, 10.482, 6.043], [5.194, 10.15, 5.803], [3.468, 9.313, 9.815], [4.239, 0.193, 14.593], [5.534, 3.272, 6.709], [1.163, 2.56, 15.677], [0.074, 8.82, 6.007], [6.182, 8.06, 8.643], [6.534, 6.389, 6.616], [7.602, 4.289, 5.432], [2.514, 9.981, 6.101], [3.943, 3.288, 6.353], [5.61, 0.286, 10.053], [9.007, 8.393, 6.21], [5.214, 1.361, 14.199], [3.984, 0.674, 7.958], [2.973, 6.073, 6.522], [8.116, 2.613, 7.334], [3.692, 1.853, 5.599], [0.271, 4.81, 13.966], [1.794, 4.578, 9.598], [9.042, 3.619, 8.182], [3.614, 4.779, 5.699], [7.008, 1.477, 5.398], [3.913, 5.923, 10.55], [8.846, 6.849, 5.657], [1.721, 5.58, 12.032], [8.162, 3.575, 12.318], [8.65, 8.45, 7.808], [5.913, 5.393, 8.916], [4.108, 0.26, 9.524], [7.68, 1.426, 11.1], [8.76, 2.624, 11.154], [3.989, 2.522, 11.549], [5.271, 5.063, 10.387], [1.735, 1.09, 15.409], [4.844, 3.501, 10.584], [7.038, 2.917, 6.168], [7.845, 9.541, 10.069], [1.665, 5.462, 7.273], [5.183, 2.633, 15.214], [0.196, 5.663, 23.276], [8.827, 5.819, 15.423], [2.381, 3.843, 19.008], [7.836, 7.404, 21.267], [5.116, 0.409, 21.462], [1.22, 5.444, 19.116], [7.881, 2.152, 23.222], [8.937, 9.113, 19.542], [0.191, 2.163, 23.281], [4.845, 9.248, 18.086], [2.106, 7.329, 19.158], [7.218, 7.101, 15.891], [4.904, 5.839, 18.007], [0.189, 9.166, 23.282], [6.588, 3.904, 22.849], [7.572, 7.488, 19.213], [6.397, 9.167, 19.468], [2.248, 3.486, 14.877], [6.508, 2.179, 19.698], [2.659, 3.05, 12.29], [7.836, 3.902, 21.264], [7.881, 9.149, 23.228], [5.116, 3.909, 21.459], [1.338, 7.414, 22.853], [-0.134, 0.411, 21.465], [2.228, 0.365, 19.144], [2.586, 7.42, 21.266], [5.833, 0.584, 17.86], [2.737, 8.571, 15.315], [7.836, 0.401, 21.269], [5.116, 7.412, 21.461], [0.725, 0.414, 17.772], [10.09, 2.039, 18.02], [-0.136, 7.414, 21.466], [4.0, 2.159, 21.748], [6.587, 7.404, 22.852], [1.192, 2.214, 19.432], [3.333, 5.519, 13.998], [1.336, 0.414, 22.856], [7.886, 5.648, 23.222], [9.252, 2.158, 21.751], [8.681, 3.686, 17.539], [5.44, 2.157, 23.276], [2.632, 9.165, 23.227], [3.303, -0.082, 17.384], [3.519, 4.509, 17.207], [7.522, 3.931, 19.215], [10.174, 9.181, 17.768], [4.258, 4.426, 15.328], [8.979, 2.213, 19.67], [6.138, 7.672, 17.526], [7.474, 0.407, 19.23], [2.587, 3.912, 21.263], [2.637, 5.664, 23.217], [2.634, 2.167, 23.225], [9.254, 5.658, 21.75], [8.687, 0.555, 17.674], [0.778, 7.478, 17.635], [3.723, 5.483, 19.635], [9.25, 9.161, 21.754], [6.585, 0.404, 22.854], [3.748, 9.376, 19.693], [5.443, 5.657, 23.273], [4.004, 5.66, 21.745], [8.927, 5.663, 19.541], [-0.134, 3.908, 21.465], [1.204, 9.138, 19.418], [8.578, 7.433, 17.431], [1.341, 3.911, 22.851], [3.999, 9.161, 21.752], [5.438, 9.157, 23.28], [2.587, 0.418, 21.27], [10.275, 9.202, 14.19], [7.793, 3.065, 15.482], [5.975, 3.671, 17.748], [2.307, 7.644, 13.51], [6.645, 4.516, 14.099], [5.289, 2.171, 18.429], [10.011, 2.45, 15.605], [3.765, 2.188, 19.319], [1.31, 0.832, 11.876], [6.984, 8.642, 14.731], [8.485, 6.066, 12.91], [1.138, 3.32, 17.209], [3.679, 7.464, 17.943], [6.45, 5.738, 19.273], [5.594, 5.826, 16.004], [1.949, 4.424, 13.342], [6.822, 0.887, 14.396], [2.861, -0.23, 15.623], [10.502, 7.411, 13.941], [10.1, 5.622, 17.552]]}, "run_times": ["melt and quench of 2 cells with the learned potential PET-MAD, 64 runs (164 atoms): 2,429 to 6,359 s each on 4 vCPUs (AMD EPYC, Intel Xeon).", "r²SCAN relaxation in VASP, 128 runs (164 atoms): 1,006 to 4,947 s each on 16 vCPUs (AMD EPYC, Intel Xeon).", "HSE06 single point in VASP, 4 runs (164 atoms): 1,212 to 1,855 s each on 16 vCPUs (AMD EPYC)."]}